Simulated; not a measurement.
{"formula": "FePd12Cu3", "space_group": "P4/mmm", "property": "magnetic moments under pressure", "method": {"name": "r²SCAN, from cells of slightly less and more volume with the shape and atoms relaxed, at 0 K", "program": "dft", "known_error": "In our tests of r²SCAN on three strongly magnetic metals, the net moment's fall with pressure was within 12% of the measured one in two of them, but three times too small in YFe₂, and in 29 crystals whose d ln m/d ln V was 1 or more, another meta-GGA found no magnetic order in half, and typically differed by a factor of two in the rest."}, "notes": ["The remaining notes are on the crystal's structure and ground state.", "r²SCAN puts the magnetic metals Cr, Fe and Co too low in energy beside many of their compounds, so one that has been made can seem unstable, most of all where that element is among its competing phases.", "r²SCAN can give a metal moments that are too large, or that the real one lacks, and can choose the wrong order."], "values": {"log_moment_slope_with_log_volume": 1.76, "hydrostatic_bulk_modulus_GPa": 179}, "structure": {"cell": {"a": 3.852, "c": 15.309}, "sites": [["Fe", "1a", 0, 0, 0], ["Pd", "1c", 0.5, 0.5, 0], ["Pd", "1d", 0.5, 0.5, 0.5], ["Pd", "2h", 0.5, 0.5, 0.2502], ["Pd", "4i", 0, 0.5, 0.1244], ["Pd", "4i", 0, 0.5, 0.3755], ["Cu", "1b", 0, 0, 0.5], ["Cu", "2g", 0, 0, 0.2508]], "relaxed_in": "r²SCAN", "starting_structure": "a calculated one from the Alexandria database"}, "ground_state": {"method": "r²SCAN", "program": "dft", "energy_above_hull_meV_per_atom": 20, "magnetic_order": "ferromagnetic"}, "notes_on_the_results": {"notes": ["With 2% less and more volume (steps of 0.02 in ln V), and the shape and atoms relaxed, in the same magnetic order, the pressure changes by +3.78 and −3.39 GPa, which is a bulk modulus of 179 GPa. Each 1% of volume changes a by 0.34% and c by 0.32%.", "The integral of the spin density's size, which is 0.40 μB per atom, changes by −3.24% when squeezed and by +3.81% when stretched, so d ln m/d ln V is 1.76. The net moment changes by −0.189 and +0.221 μB per formula unit."]}, "run_times": {"this_property": ["r²SCAN relaxation in a fixed cell, 7 runs (16 atoms, 392 k-points, spin-polarised): from 42 s (1 step) to 63 s (3 steps) on 16 vCPUs (Intel Xeon), summing to 5.9 min."]}}